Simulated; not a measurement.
{"formula": "CeCr4Al8", "space_group": "I4/mmm", "property": "altermagnetism and spin splitting", "method": {"name": "r²SCAN", "program": "dft", "known_error": "Its classing of a given order agreed with a second analysis for all 137 antiferromagnets in our tests, so it is as sure as the calculated order and structure."}, "notes": ["The remaining notes are on the crystal's structure and ground state.", "r²SCAN leaves the 4f electron of trivalent Ce at the Fermi level, which can make an insulator a metal. A partly filled 4f shell has several states in r²SCAN, and a calculation can end in one that is up to 0.1 eV per atom above the lowest. r²SCAN puts the magnetic metals Cr, Fe and Co too low in energy beside many of their compounds, so one that has been made can seem unstable, most of all where that element is among its competing phases.", "r²SCAN can give a metal moments that are too large, or that the real one lacks, and can choose the wrong order."], "caution": "The crystal's structure or ground state is in some doubt; see the notes after the results.", "structure": {"cell": {"a": 9.099, "c": 5.206}, "sites": [["Ce", "2a", 0, 0, 0], ["Cr", "8f", 0.25, 0.25, 0.25], ["Al", "8i", 0.3508, 0, 0], ["Al", "8j", 0.2739, 0.5, 0]], "relaxed_in": "r²SCAN", "starting_structure": "a calculated one from the Materials Project"}, "values": {"is_altermagnet": false, "largest_spin_moment_within_a_sphere_μB": 2.95}, "ground_state": {"method": "r²SCAN", "program": "dft", "energy_above_hull_meV_per_atom": 5, "magnetic_order": "antiferromagnetic"}, "notes_on_the_results": {"notes": ["In the calculated order, Cr spins are opposed in all of the Cr–Cr pairs at 2.60 Å. In the calculated order, Ce spins are parallel out to 5.21 Å, and opposed in all of the Ce–Ce pairs at 6.94 Å and in none at 9.10 Å. The real crystal's pattern can be another.", "It isn't an altermagnet, since a translation takes one spin's atoms to the other's, which makes the two spins' bands the same at every k-point. None of the orders that were searched is one.", "The remaining notes are on the crystal's structure and ground state.", "In its magnetic order, a distortion shifts atoms by up to 0.03 Å, which is averaged out in the structure that is given."]}}